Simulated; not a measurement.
{"material": "amorphous Al₂O₃ on Ge₇Sn", "family": "amorphous insulators on silicon, germanium and other cubic channels", "design": {"channel": "Ge7Sn", "host": "Al", "guest": null, "share": 0.5, "nitrogen": 0}, "what": "one periodic stack of amorphous Al₂O₃ and Ge₇Sn(001), with two interfaces", "formula": "Al64Sn12Ge76O112", "method": "A stack is periodic, with two abrupt interfaces on Ge₇Sn(001), and has no native oxide, interlayer, hydrogen or fixed charge. The insulator has just enough extra anions to take the electrons of the faces' cut bonds. The channel is an unstrained, ordered cell of eight atoms, and not a random alloy. The insulator was melted and quenched between the faces by the learned potential PET-MAD, with every mass set to 25 u, under restraints that keep the channel whole, its back bonds free of anions, the anions apart and the film unpolarised. Then r²SCAN relaxed it for up to about eight steps at one k-point, with the channel's inner planes held, and lined up the two sides by the potentials at their atoms. The insulator's edges are medians over 6 cells of the glass alone, which PET-MAD quenched and r²SCAN relaxed. They are from PBE0 with 1/ε∞ of exact exchange, in one snapshot of PET-MAD's zero-point and 300 K vibrations. The channel's edges are HSE06's at r²SCAN's lattice, with the valence edge raised as spin–orbit coupling raises r²SCAN's. The code is our DFT code, but for the channel's lattice and spin–orbit shift and the glass's ε∞, which are VASP's.", "check_against_measurements": {"summary": "This method failed its check, against internal photoemission from one group on 12 channels and photoemission from seven groups on silicon. Between channels, a change in the insulator's conduction edge over the channel's valence edge was 0.68 eV off (root mean square), where 0.5 was allowed and predicting no change gives 0.70. A change of insulator was 0.69 eV off for electrons, against 0.64, and 0.87 for holes, against 0.92. Without silica, both were about twice as far off as predicting no change. Against internal photoemission, the conduction edges of insulators other than silica lay 0.5 eV too low on silicon, on average, and 0.5 eV too high on germanium. Barriers for holes were 0.7 eV too high on average, and Al₂O₃'s and HfO₂'s on silicon 0.9 to 2.3 eV too high. Nine of the alloy channels weren't compared, SiGe among them. The channel's gap, which the barrier for electrons subtracts, is unchecked, as are the density, the permittivity and the bonds.", "properties": {}}, "caveats": ["The potential feels no long-range field, and it sets where the ions near the interface end up, and so the interface's dipole. Melting eight pairs again in r²SCAN moved their mean barriers by up to 0.7 eV, and the standard errors leave that out.", "A stack has a gap if r²SCAN gives it over 0.3 eV at its one k-point. The others are averaged in, and the mean is unsound if they are the majority.", "By our own rule, a cell is partly crystallised if its cations' strongest Bragg peak is over half a perfect crystal's. Glassy ones have 0.15 to 0.4 of it, and some lie between.", "The hybrid's gaps of these glasses can miss those of real films by about 2 eV either way. Silica's is 9.9 eV against a measured 8.9 (Afanas'ev and Stesmans, 2000)."], "caution": "Some of these results are doubtful; see the notes after them.", "against_photoemission": "In this design's mean, the insulator's conduction edge over the channel's valence edge is 0.32 eV above one group's measured value, and the barrier for holes is 0.88 eV above what follows from that group's gap of the insulator.", "this_stack": {"electron_barrier_ev": 3.573, "hole_barrier_ev": 3.658, "r2scan_gap_at_one_k_point_ev": 0.208}, "mean_of_all_stacks": {"electron_barrier_ev": 3.149, "hole_barrier_ev": 4.082, "percent_with_a_gap": 90.0}, "partly_crystallised": false, "strongest_bragg_peak_of_the_cations": 0.176, "mean_atom_of_the_channel_faces": {"bonds_to_insulator_anions": 2.0, "bonds_to_insulator_cations": 0.125, "bonds_along_the_face": 0.0, "share_with_under_four_bonds": 0.0}, "largest_force_left_ev_angstrom": 0.102, "quench_ps": 13.8, "structure_from_learned_potential": {"lattice_angstrom": [[11.592, 0.0, 0.0], [0.0, 11.592, 0.0], [0.0, 0.0, 32.551]], "sites_fractional": [["Ge", 0.9956, 0.9587, 0.4526], ["Ge", 0.2591, 0.2751, 0.4462], ["Ge", 0.0023, 0.4783, 0.4421], ["Ge", 0.2969, 0.7549, 0.4547], ["Ge", 0.5082, 0.9716, 0.4504], ["Ge", 0.7803, 0.2818, 0.4547], ["Ge", 0.4818, 0.4744, 0.4553], ["Ge", 0.7761, 0.7663, 0.4516], ["Ge", 0.1282, 0.3678, 0.3958], ["Sn", 0.3781, 0.1166, 0.4082], ["Ge", 0.1389, 0.862, 0.4077], ["Sn", 0.3915, 0.6154, 0.4008], ["Ge", 0.6281, 0.3737, 0.4089], ["Sn", 0.8842, 0.1205, 0.4091], ["Ge", 0.6384, 0.8689, 0.4026], ["Sn", 0.8789, 0.6254, 0.402], ["Ge", 0.0003, 0.2467, 0.3559], ["Ge", 0.247, 0.9944, 0.3594], ["Ge", 0.0108, 0.7547, 0.3576], ["Ge", 0.247, 0.499, 0.3552], ["Ge", 0.5051, 0.2514, 0.3605], ["Ge", 0.7508, 0.0014, 0.3586], ["Ge", 0.5103, 0.7567, 0.3563], ["Ge", 0.7425, 0.4952, 0.3586], ["Ge", 0.125, 0.125, 0.3131], ["Ge", 0.375, 0.375, 0.3131], ["Ge", 0.125, 0.625, 0.3131], ["Ge", 0.375, 0.875, 0.3131], ["Ge", 0.625, 0.125, 0.3131], ["Ge", 0.875, 0.375, 0.3131], ["Ge", 0.625, 0.625, 0.3131], ["Ge", 0.875, 0.875, 0.3131], ["Ge", 0.0041, 0.9959, 0.27], ["Ge", 0.2459, 0.2541, 0.27], ["Ge", 0.0041, 0.4959, 0.27], ["Ge", 0.2459, 0.7541, 0.27], ["Ge", 0.5041, 0.9959, 0.27], ["Ge", 0.7459, 0.2541, 0.27], ["Ge", 0.5041, 0.4959, 0.27], ["Ge", 0.7459, 0.7541, 0.27], ["Ge", 0.125, 0.375, 0.224], ["Sn", 0.375, 0.125, 0.224], ["Ge", 0.125, 0.875, 0.224], ["Sn", 0.375, 0.625, 0.224], ["Ge", 0.625, 0.375, 0.224], ["Sn", 0.875, 0.125, 0.224], ["Ge", 0.625, 0.875, 0.224], ["Sn", 0.875, 0.625, 0.224], ["Ge", 0.0041, 0.2541, 0.1781], ["Ge", 0.2459, 0.9959, 0.1781], ["Ge", 0.0041, 0.7541, 0.1781], ["Ge", 0.2459, 0.4959, 0.1781], ["Ge", 0.5041, 0.2541, 0.1781], ["Ge", 0.7459, 0.9959, 0.1781], ["Ge", 0.5041, 0.7541, 0.1781], ["Ge", 0.7459, 0.4959, 0.1781], ["Ge", 0.125, 0.125, 0.135], ["Ge", 0.375, 0.375, 0.135], ["Ge", 0.125, 0.625, 0.135], ["Ge", 0.375, 0.875, 0.135], ["Ge", 0.625, 0.125, 0.135], ["Ge", 0.875, 0.375, 0.135], ["Ge", 0.625, 0.625, 0.135], ["Ge", 0.875, 0.875, 0.135], ["Ge", 0.9979, 0.0061, 0.094], ["Ge", 0.2576, 0.2479, 0.0898], ["Ge", 0.0089, 0.4939, 0.0889], ["Ge", 0.2335, 0.7645, 0.0931], ["Ge", 0.5005, 0.0054, 0.0931], ["Ge", 0.7441, 0.2642, 0.0893], ["Ge", 0.4958, 0.5072, 0.0912], ["Ge", 0.752, 0.7484, 0.0921], ["Ge", 0.1503, 0.3818, 0.0448], ["Sn", 0.3698, 0.1077, 0.0379], ["Ge", 0.1414, 0.9148, 0.0505], ["Sn", 0.3612, 0.6409, 0.0457], ["Ge", 0.6252, 0.3985, 0.0451], ["Sn", 0.8903, 0.1463, 0.0446], ["Ge", 0.644, 0.8978, 0.0552], ["Sn", 0.8852, 0.629, 0.0416], ["Ge", 0.052, 0.2487, 0.9989], ["Ge", 0.2425, 0.03, 0.9704], ["Ge", 0.005, 0.7996, 0.0088], ["Ge", 0.2923, 0.483, 0.9919], ["Ge", 0.5063, 0.2693, 0.0013], ["Ge", 0.7822, 0.9866, 0.004], ["Ge", 0.5009, 0.7973, 0.0155], ["Ge", 0.7349, 0.5269, 0.9904], ["O", 0.163, 0.0051, 0.5846], ["O", 0.4865, 0.8611, 0.9653], ["O", 0.4139, 0.8603, 0.4753], ["O", 0.2851, 0.6163, 0.8006], ["Al", 0.9114, 0.3724, 0.9229], ["O", 0.6837, 0.6393, 0.7581], ["O", 0.8164, 0.5168, 0.8109], ["O", 0.248, 0.2893, 0.9103], ["Al", 0.645, 0.9748, 0.5361], ["Al", 0.5329, 0.1925, 0.576], ["Al", 0.8404, 0.0038, 0.6739], ["O", 0.7512, 0.6366, 0.6898], ["Al", 0.1626, 0.8323, 0.9335], ["O", 0.7974, 0.2663, 0.7481], ["Al", 0.1465, 0.6243, 0.6515], ["O", 0.7884, 0.9476, 0.5478], ["O", 0.3072, 0.2015, 0.7554], ["Al", 0.3359, 0.2161, 0.8092], ["O", 0.8844, 0.8634, 0.4705], ["Al", 0.3383, 0.7749, 0.6063], ["Al", 0.5284, 0.0038, 0.8362], ["O", 0.2023, 0.4225, 0.7579], ["Al", 0.5518, 0.3747, 0.668], ["Al", 0.3339, 0.9624, 0.689], ["O", 0.394, 0.8489, 0.719], ["Al", 0.8157, 0.3183, 0.6385], ["Al", 0.446, 0.1586, 0.8939], ["O", 0.7572, 0.2706, 0.5074], ["O", 0.5621, 0.2167, 0.7429], ["Al", 0.8032, 0.0765, 0.5893], ["O", 0.8181, 0.9491, 0.6232], ["Al", 0.0079, 0.1926, 0.6652], ["Al", 0.1901, 0.5018, 0.8021], ["O", 0.31, 0.5241, 0.9373], ["Al", 0.4106, 0.8989, 0.9192], ["Al", 0.8573, 0.8551, 0.5826], ["Al", 0.9287, 0.3354, 0.733], ["Al", 0.0455, 0.9988, 0.5481], ["O", 0.1421, 0.4828, 0.6374], ["Al", 0.1173, 0.8683, 0.6107], ["O", 0.5846, 0.0836, 0.8868], ["O", 0.5697, 0.2515, 0.9521], ["Al", 0.3253, 0.4123, 0.8919], ["O", 0.8358, 0.0191, 0.8862], ["Al", 0.3715, 0.707, 0.6948], ["Al", 0.1366, 0.3983, 0.5135], ["O", 0.0724, 0.996, 0.4967], ["O", 0.4129, 0.1155, 0.8402], ["Al", 0.6687, 0.9721, 0.7485], ["O", 0.7193, 0.0621, 0.7069], ["O", 0.9258, 0.3158, 0.68], ["O", 0.0314, 0.5232, 0.8095], ["O", 0.6737, 0.8416, 0.9134], ["O", 0.0088, 0.3502, 0.5388], ["O", 0.4505, 0.3137, 0.8845], ["O", 0.8706, 0.4971, 0.8912], ["O", 0.4191, 0.3067, 0.6859], ["Al", 0.6176, 0.7373, 0.9459], ["O", 0.8912, 0.7231, 0.7644], ["Al", 0.4238, 0.1912, 0.7212], ["Al", 0.6932, 0.2109, 0.713], ["Al", 0.3671, 0.5637, 0.5377], ["O", 0.7752, 0.4018, 0.9596], ["Al", 0.9314, 0.4424, 0.8434], ["Al", 0.6733, 0.7135, 0.5456], ["O", 0.6285, 0.6088, 0.5834], ["O", 0.0007, 0.3489, 0.9644], ["O", 0.4184, 0.103, 0.5994], ["Al", 0.8773, 0.5558, 0.6796], ["O", 0.0389, 0.0223, 0.7762], ["O", 0.586, 0.4329, 0.7266], ["Al", 0.7921, 0.9661, 0.8269], ["O", 0.5752, 0.8365, 0.5436], ["O", 0.187, 0.2102, 0.8256], ["Al", 0.5446, 0.3605, 0.7707], ["Al", 0.1709, 0.3406, 0.6391], ["O", 0.8479, 0.8545, 0.6971], ["O", 0.451, 0.2698, 0.5423], ["O", 0.8106, 0.2552, 0.9066], ["O", 0.295, 0.2897, 0.6142], ["Al", 0.4235, 0.6063, 0.8166], ["O", 0.944, 0.1038, 0.5635], ["O", 0.1345, 0.1402, 0.9735], ["O", 0.5326, 0.2785, 0.6218], ["O", 0.3687, 0.0509, 0.9265], ["O", 0.0396, 0.2556, 0.7599], ["O", 0.6514, 0.0969, 0.5723], ["O", 0.0639, 0.2444, 0.6177], ["O", 0.4166, 0.6866, 0.5681], ["Al", 0.5001, 0.5922, 0.6124], ["Al", 0.5371, 0.3884, 0.8477], ["O", 0.2177, 0.0261, 0.7109], ["Al", 0.1844, 0.2902, 0.7378], ["Al", 0.3746, 0.643, 0.9092], ["O", 0.6617, 0.9102, 0.8417], ["O", 0.2997, 0.7796, 0.9185], ["Al", 0.6085, 0.5776, 0.7105], ["O", 0.7069, 0.7096, 0.4939], ["Al", 0.1519, 0.2999, 0.8702], ["Al", 0.681, 0.5902, 0.8072], ["O", 0.0867, 0.9141, 0.9008], ["O", 0.094, 0.5138, 0.4824], ["O", 0.1485, 0.2617, 0.6862], ["Al", 0.851, 0.3793, 0.5291], ["Al", 0.0587, 0.1518, 0.8021], ["O", 0.2313, 0.6668, 0.6918], ["Al", 0.9194, 0.5775, 0.776], ["O", 0.6859, 0.6592, 0.8562], ["O", 0.309, 0.9107, 0.6378], ["Al", 0.6815, 0.3201, 0.9261], ["O", 0.8832, 0.3008, 0.8271], ["O", 0.4023, 0.5439, 0.8687], ["O", 0.1755, 0.2664, 0.4904], ["O", 0.5583, 0.5234, 0.6581], ["O", 0.0909, 0.747, 0.9682], ["Al", 0.5049, 0.7945, 0.7555], ["O", 0.4851, 0.5393, 0.5035], ["O", 0.9154, 0.4901, 0.7304], ["O", 0.4195, 0.4871, 0.5866], ["O", 0.9284, 0.887, 0.8316], ["O", 0.1885, 0.7304, 0.6107], ["Al", 0.9892, 0.7956, 0.6904], ["O", 0.8014, 0.7194, 0.5801], ["O", 0.635, 0.8355, 0.73], ["O", 0.4263, 0.3383, 0.805], ["O", 0.6413, 0.4279, 0.8886], ["O", 0.0046, 0.8664, 0.5727], ["O", 0.7719, 0.1192, 0.8229], ["O", 0.0154, 0.3517, 0.8813], ["Al", 0.3132, 0.0023, 0.5925], ["Al", 0.3601, 0.358, 0.5699], ["Al", 0.7638, 0.2543, 0.7998], ["O", 0.506, 0.7377, 0.8098], ["O", 0.8445, 0.1521, 0.639], ["O", 0.8272, 0.4834, 0.6348], ["O", 0.8893, 0.394, 0.468], ["Al", 0.9479, 0.8754, 0.7766], ["O", 0.6932, 0.3069, 0.672], ["Al", 0.7305, 0.5539, 0.8926], ["O", 0.3616, 0.3817, 0.46], ["Al", 0.7642, 0.7495, 0.7284], ["O", 0.2197, 0.4265, 0.8499], ["O", 0.715, 0.6122, 0.9426], ["Al", 0.4054, 0.2075, 0.6412], ["O", 0.4656, 0.8915, 0.8695], ["O", 0.6056, 0.6941, 0.9979], ["O", 0.8024, 0.9396, 0.773], ["O", 0.5488, 0.5095, 0.8097], ["O", 0.8361, 0.3023, 0.5839], ["O", 0.3082, 0.6978, 0.5058], ["Al", 0.4246, 0.7999, 0.5285], ["O", 0.003, 0.1155, 0.8527], ["O", 0.2591, 0.4468, 0.5405], ["Al", 0.5875, 0.7862, 0.8635], ["O", 0.0494, 0.8468, 0.7365], ["O", 0.4195, 0.0903, 0.6814], ["O", 0.813, 0.5127, 0.5445], ["Al", 0.8641, 0.1754, 0.8644], ["O", 0.8857, 0.8805, 0.9877], ["O", 0.4263, 0.7037, 0.6433], ["O", 0.7092, 0.0362, 0.9617], ["O", 0.348, 0.8842, 0.5633], ["Al", 0.9821, 0.9711, 0.8721], ["Al", 0.6954, 0.9924, 0.9103], ["Al", 0.7768, 0.5661, 0.5911], ["O", 0.5447, 0.9852, 0.7804], ["O", 0.6377, 0.3183, 0.8129], ["Al", 0.0828, 0.992, 0.7234], ["O", 0.9948, 0.6531, 0.6705], ["O", 0.5134, 0.6979, 0.909], ["O", 0.4818, 0.6559, 0.7276], ["O", 0.3921, 0.37, 0.9921], ["Al", 0.9764, 0.2467, 0.5752], ["O", 0.5843, 0.0289, 0.4917], ["O", 0.0569, 0.8881, 0.6575], ["O", 0.9739, 0.0697, 0.695]]}, "structure_after_r2scan": {"lattice_angstrom": [[11.592, 0.0, 0.0], [0.0, 11.592, 0.0], [0.0, 0.0, 32.551]], "sites_fractional": [["Ge", 0.9865, 0.9543, 0.4519], ["Ge", 0.2481, 0.2693, 0.4439], ["Ge", 0.9977, 0.4722, 0.4411], ["Ge", 0.2838, 0.7502, 0.4526], ["Ge", 0.4954, 0.9618, 0.4499], ["Ge", 0.7743, 0.2792, 0.4526], ["Ge", 0.4732, 0.4692, 0.453], ["Ge", 0.7647, 0.7606, 0.4509], ["Ge", 0.1233, 0.3666, 0.3936], ["Sn", 0.3742, 0.1136, 0.4073], ["Ge", 0.1318, 0.8627, 0.4062], ["Sn", 0.3845, 0.6157, 0.3996], ["Ge", 0.6244, 0.3715, 0.407], ["Sn", 0.8787, 0.1175, 0.4082], ["Ge", 0.63, 0.8656, 0.4021], ["Sn", 0.8766, 0.6234, 0.4022], ["Ge", 0.9965, 0.2436, 0.3553], ["Ge", 0.244, 0.9917, 0.3585], ["Ge", 0.0078, 0.7525, 0.3573], ["Ge", 0.2447, 0.4964, 0.3547], ["Ge", 0.5026, 0.2497, 0.36], ["Ge", 0.7463, 0.9971, 0.3585], ["Ge", 0.507, 0.7533, 0.3555], ["Ge", 0.7412, 0.4939, 0.3582], ["Ge", 0.125, 0.125, 0.3131], ["Ge", 0.375, 0.375, 0.3131], ["Ge", 0.125, 0.625, 0.3131], ["Ge", 0.375, 0.875, 0.3131], ["Ge", 0.625, 0.125, 0.3131], ["Ge", 0.875, 0.375, 0.3131], ["Ge", 0.625, 0.625, 0.3131], ["Ge", 0.875, 0.875, 0.3131], ["Ge", 0.0041, 0.9959, 0.27], ["Ge", 0.2459, 0.2541, 0.27], ["Ge", 0.0041, 0.4959, 0.27], ["Ge", 0.2459, 0.7541, 0.27], ["Ge", 0.5041, 0.9959, 0.27], ["Ge", 0.7459, 0.2541, 0.27], ["Ge", 0.5041, 0.4959, 0.27], ["Ge", 0.7459, 0.7541, 0.27], ["Ge", 0.125, 0.375, 0.224], ["Sn", 0.375, 0.125, 0.224], ["Ge", 0.125, 0.875, 0.224], ["Sn", 0.375, 0.625, 0.224], ["Ge", 0.625, 0.375, 0.224], ["Sn", 0.875, 0.125, 0.224], ["Ge", 0.625, 0.875, 0.224], ["Sn", 0.875, 0.625, 0.224], ["Ge", 0.0041, 0.2541, 0.1781], ["Ge", 0.2459, 0.9959, 0.1781], ["Ge", 0.0041, 0.7541, 0.1781], ["Ge", 0.2459, 0.4959, 0.1781], ["Ge", 0.5041, 0.2541, 0.1781], ["Ge", 0.7459, 0.9959, 0.1781], ["Ge", 0.5041, 0.7541, 0.1781], ["Ge", 0.7459, 0.4959, 0.1781], ["Ge", 0.125, 0.125, 0.135], ["Ge", 0.375, 0.375, 0.135], ["Ge", 0.125, 0.625, 0.135], ["Ge", 0.375, 0.875, 0.135], ["Ge", 0.625, 0.125, 0.135], ["Ge", 0.875, 0.375, 0.135], ["Ge", 0.625, 0.625, 0.135], ["Ge", 0.875, 0.875, 0.135], ["Ge", 0.9967, 0.006, 0.0942], ["Ge", 0.2568, 0.2469, 0.09], ["Ge", 0.0069, 0.4934, 0.0885], ["Ge", 0.2298, 0.7644, 0.0933], ["Ge", 0.499, 0.0054, 0.0928], ["Ge", 0.7421, 0.2645, 0.0894], ["Ge", 0.4947, 0.5048, 0.0908], ["Ge", 0.7517, 0.746, 0.0925], ["Ge", 0.1442, 0.3746, 0.0442], ["Sn", 0.3617, 0.1034, 0.0369], ["Ge", 0.1374, 0.9125, 0.0503], ["Sn", 0.3552, 0.6375, 0.0455], ["Ge", 0.6186, 0.3921, 0.0433], ["Sn", 0.8839, 0.1423, 0.044], ["Ge", 0.6409, 0.8929, 0.0558], ["Sn", 0.8788, 0.6239, 0.0397], ["Ge", 0.0433, 0.2441, 0.9982], ["Ge", 0.2322, 0.0273, 0.9709], ["Ge", 0.9968, 0.7967, 0.0104], ["Ge", 0.2848, 0.4767, 0.993], ["Ge", 0.4942, 0.2645, 0.0003], ["Ge", 0.7763, 0.98, 0.005], ["Ge", 0.4992, 0.7885, 0.0174], ["Ge", 0.7221, 0.5238, 0.9902], ["O", 0.1425, 0.9828, 0.5843], ["O", 0.4814, 0.8469, 0.9658], ["O", 0.3987, 0.8522, 0.4734], ["O", 0.2637, 0.6004, 0.7983], ["Al", 0.8929, 0.3624, 0.9234], ["O", 0.6575, 0.6232, 0.758], ["O", 0.7932, 0.5015, 0.8107], ["O", 0.2258, 0.2886, 0.9133], ["Al", 0.6259, 0.9547, 0.5364], ["Al", 0.5111, 0.1706, 0.5775], ["Al", 0.8178, 0.985, 0.6747], ["O", 0.7284, 0.6199, 0.6899], ["Al", 0.1515, 0.8298, 0.9354], ["O", 0.777, 0.2479, 0.7488], ["Al", 0.1211, 0.6052, 0.6505], ["O", 0.768, 0.9253, 0.548], ["O", 0.286, 0.1803, 0.7572], ["Al", 0.318, 0.1998, 0.8116], ["O", 0.8727, 0.8604, 0.467], ["Al", 0.3165, 0.7531, 0.6054], ["Al", 0.5135, 0.9947, 0.8376], ["O", 0.1809, 0.4059, 0.7579], ["Al", 0.531, 0.3537, 0.6703], ["Al", 0.3126, 0.9408, 0.6891], ["O", 0.3721, 0.8264, 0.7185], ["Al", 0.7958, 0.2963, 0.6399], ["Al", 0.4396, 0.1518, 0.8971], ["O", 0.7475, 0.2628, 0.5046], ["O", 0.5419, 0.2027, 0.742], ["Al", 0.7813, 0.0551, 0.5906], ["O", 0.7964, 0.9292, 0.6237], ["Al", 0.9951, 0.1746, 0.6681], ["Al", 0.1696, 0.4861, 0.8021], ["O", 0.2889, 0.5213, 0.9388], ["Al", 0.3991, 0.8914, 0.921], ["Al", 0.8381, 0.8356, 0.5838], ["Al", 0.9081, 0.3172, 0.7345], ["Al", 0.0247, 0.9802, 0.5483], ["O", 0.1206, 0.4641, 0.6351], ["Al", 0.0934, 0.8451, 0.6091], ["O", 0.5742, 0.0713, 0.8873], ["O", 0.5497, 0.2355, 0.9493], ["Al", 0.3046, 0.4074, 0.8936], ["O", 0.8186, 0.0038, 0.8867], ["Al", 0.3481, 0.686, 0.6934], ["Al", 0.1189, 0.3807, 0.514], ["O", 0.059, 0.9865, 0.4971], ["O", 0.3974, 0.1054, 0.8437], ["Al", 0.6478, 0.9585, 0.7512], ["O", 0.6984, 0.0432, 0.7073], ["O", 0.9065, 0.2942, 0.6811], ["O", 0.0099, 0.5056, 0.8089], ["O", 0.6599, 0.8321, 0.9133], ["O", 0.9919, 0.3272, 0.5389], ["O", 0.4285, 0.3064, 0.8844], ["O", 0.8521, 0.4851, 0.8905], ["O", 0.3966, 0.2853, 0.6869], ["Al", 0.6031, 0.7289, 0.9466], ["O", 0.8682, 0.7055, 0.7643], ["Al", 0.4032, 0.169, 0.723], ["Al", 0.6738, 0.1915, 0.7139], ["Al", 0.3544, 0.5407, 0.5377], ["O", 0.7563, 0.394, 0.959], ["Al", 0.911, 0.4269, 0.8436], ["Al", 0.6582, 0.6948, 0.5446], ["O", 0.6084, 0.5921, 0.5825], ["O", 0.9833, 0.3431, 0.9649], ["O", 0.3957, 0.0828, 0.6004], ["Al", 0.8537, 0.5375, 0.6806], ["O", 0.0229, 0.0069, 0.7778], ["O", 0.5639, 0.4152, 0.7263], ["Al", 0.7739, 0.9511, 0.8281], ["O", 0.5562, 0.8149, 0.5409], ["O", 0.1682, 0.1976, 0.8275], ["Al", 0.5234, 0.3427, 0.7706], ["Al", 0.1523, 0.323, 0.6402], ["O", 0.8229, 0.8356, 0.6971], ["O", 0.4317, 0.2472, 0.5425], ["O", 0.7928, 0.2432, 0.9069], ["O", 0.2751, 0.2715, 0.6147], ["Al", 0.3985, 0.5945, 0.8179], ["O", 0.9221, 0.0842, 0.5638], ["O", 0.1189, 0.1326, 0.9716], ["O", 0.5105, 0.2579, 0.6226], ["O", 0.3595, 0.0437, 0.9284], ["O", 0.0206, 0.2362, 0.7601], ["O", 0.6308, 0.0766, 0.5723], ["O", 0.046, 0.2235, 0.6192], ["O", 0.3924, 0.6668, 0.5662], ["Al", 0.4829, 0.5709, 0.6127], ["Al", 0.5179, 0.3751, 0.8476], ["O", 0.193, 0.005, 0.7079], ["Al", 0.1661, 0.2722, 0.7397], ["Al", 0.3579, 0.6375, 0.9113], ["O", 0.6424, 0.8923, 0.8392], ["O", 0.288, 0.7751, 0.9206], ["Al", 0.589, 0.558, 0.71], ["O", 0.7004, 0.6964, 0.4929], ["Al", 0.134, 0.2904, 0.872], ["Al", 0.6577, 0.5753, 0.8075], ["O", 0.0753, 0.9035, 0.9004], ["O", 0.0828, 0.4998, 0.4837], ["O", 0.1319, 0.2453, 0.6874], ["Al", 0.8333, 0.3609, 0.5337], ["Al", 0.0411, 0.1366, 0.8039], ["O", 0.2078, 0.6491, 0.6897], ["Al", 0.8972, 0.5602, 0.7765], ["O", 0.6659, 0.6472, 0.8556], ["O", 0.2897, 0.8874, 0.6377], ["Al", 0.6646, 0.3099, 0.9261], ["O", 0.8642, 0.2862, 0.8265], ["O", 0.3756, 0.5405, 0.8698], ["O", 0.1612, 0.2563, 0.4868], ["O", 0.5404, 0.5009, 0.6572], ["O", 0.0815, 0.7428, 0.9696], ["Al", 0.4821, 0.7639, 0.7541], ["O", 0.4708, 0.529, 0.5018], ["O", 0.8916, 0.4717, 0.7307], ["O", 0.4072, 0.4658, 0.5848], ["O", 0.9099, 0.8707, 0.8325], ["O", 0.1662, 0.709, 0.6086], ["Al", 0.9642, 0.7774, 0.6904], ["O", 0.7829, 0.6999, 0.5804], ["O", 0.6109, 0.8221, 0.7328], ["O", 0.4056, 0.3223, 0.8043], ["O", 0.6236, 0.4161, 0.888], ["O", 0.9833, 0.8457, 0.5701], ["O", 0.7541, 0.1043, 0.8241], ["O", 0.9947, 0.3365, 0.8813], ["Al", 0.2922, 0.9803, 0.5935], ["Al", 0.3434, 0.3364, 0.5708], ["Al", 0.7432, 0.2379, 0.8008], ["O", 0.4791, 0.7235, 0.8078], ["O", 0.8191, 0.1333, 0.6383], ["O", 0.8056, 0.464, 0.6355], ["O", 0.884, 0.3858, 0.4628], ["Al", 0.9267, 0.8569, 0.7778], ["O", 0.6724, 0.2866, 0.6726], ["Al", 0.7125, 0.5428, 0.8923], ["O", 0.3538, 0.376, 0.4528], ["Al", 0.7399, 0.7338, 0.7295], ["O", 0.2006, 0.4151, 0.8502], ["O", 0.7021, 0.605, 0.9415], ["Al", 0.3841, 0.1868, 0.6428], ["O", 0.4516, 0.8805, 0.8709], ["O", 0.6006, 0.6822, 0.9985], ["O", 0.785, 0.9252, 0.7735], ["O", 0.5244, 0.4969, 0.811], ["O", 0.8196, 0.2865, 0.5846], ["O", 0.292, 0.6869, 0.5019], ["Al", 0.4045, 0.7816, 0.5276], ["O", 0.9838, 0.0997, 0.8534], ["O", 0.2458, 0.4256, 0.5394], ["Al", 0.5727, 0.7758, 0.8656], ["O", 0.0247, 0.8317, 0.7361], ["O", 0.398, 0.0692, 0.6824], ["O", 0.7929, 0.4964, 0.545], ["Al", 0.847, 0.1619, 0.8653], ["O", 0.881, 0.8786, 0.9867], ["O", 0.4048, 0.6808, 0.6418], ["O", 0.6977, 0.0287, 0.9634], ["O", 0.3305, 0.8661, 0.5629], ["Al", 0.965, 0.9552, 0.8731], ["Al", 0.6822, 0.9828, 0.9129], ["Al", 0.7562, 0.5481, 0.5922], ["O", 0.5312, 0.9968, 0.7824], ["O", 0.6178, 0.305, 0.8125], ["Al", 0.0616, 0.9769, 0.726], ["O", 0.9713, 0.6333, 0.6705], ["O", 0.4995, 0.6853, 0.9098], ["O", 0.4602, 0.6334, 0.7243], ["O", 0.395, 0.3759, 0.9859], ["Al", 0.9584, 0.2253, 0.5769], ["O", 0.5723, 0.0136, 0.4915], ["O", 0.026, 0.8622, 0.6541], ["O", 0.9538, 0.0494, 0.6948]]}, "definitions": "The barrier for holes is the channel's valence edge less the insulator's, and that for electrons is the insulator's conduction edge less the channel's. By our own rule, the glass's valence edge passes over one filled level for every 20 anions, which in oxides usually puts it 0.2 to 0.7 eV under the highest, and with nitrogen can put it further. Its conduction edge passes over up to as many empty levels that are spread over fewer than ten atoms.", "notes_on_the_results": {"caveats": ["The channel has next to no gap in this calculation, and any that the real one has would lower the barrier for electrons."]}, "run_times": ["r²SCAN and HSE06 on the channel's crystal in our DFT code (8 atoms): 55 s on 16 vCPUs (Intel Xeon).", "melt, quench and vibrations of the glass with PET-MAD, 6 runs (125 atoms): 1,840 to 2,189 s each on 4 vCPUs (Intel Xeon).", "r²SCAN relaxation of the glass in our DFT code, 6 runs (125 atoms): 111 to 282 s each on 16 vCPUs (AMD EPYC, Intel Xeon).", "levels of the glass in our DFT code, once with HSE06 and twice with dielectric-dependent PBE0, 6 runs (125 atoms): 141 to 354 s each on 16 vCPUs (AMD EPYC, Intel Xeon).", "melt and quench of the insulator on the channel with PET-MAD, 10 runs (264 atoms): 916 to 7,910 s each on 16 vCPUs (AMD EPYC, Intel Xeon).", "r²SCAN relaxation of the stack in our DFT code, 10 runs (264 atoms): 167 to 1,078 s each on 16 vCPUs (AMD EPYC, Intel Xeon)."]}